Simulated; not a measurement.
{"material": "amorphous SiO₂/largely crystalline HfO₂ with an oxide layer of 75% Be and 25% Mg", "family": "dipole layers between amorphous silica and largely crystalline hafnia", "design": {"dopant": "Be", "codopant": "Mg", "share": 25}, "added_cations_1e14_per_cm2": {"Be": 5.44, "Mg": 1.81}, "method": "Learned potentials made this structure. NEP89 quenched the two films, and PET-MAD relaxed them, and then, with every mass set to 25 u, melted the middle of the stack at 5000 K, held it at 3200 K for 4.5 ps, cooled it to 1400 K in 9 ps and then to 100 K, and relaxed it. r²SCAN at 500 eV (PAW, Γ point, dipole correction) then relaxed it for up to 12 steps, towards 0.12 eV/Å. Atoms tagged 0 stayed where the potentials put them, and those tagged 2 moved as one body. The undoped stacks' and crystalline oxides' values were calculated beforehand in the DFT code, with the same PAW files. A threshold shift is the vacuum step of a blank, which is the same stack with a layer of HfO₂, less this stack's.", "check_against_measurements": "This method missed its check: for six elements, differences between mean shifts were 0.32 V off, where 0.25 was allowed and predicting no change gives 0.44. That supports a large change's direction, and not its size. The other quantities are unchecked. No measured shift was compared for Be.", "limits": "There is no silicon channel, gate metal or fixed charge, and the layer was put at the interface by hand. The potentials have no explicit long-range electrostatics. PET-MAD's energies favour large dipoles more than r²SCAN's do, so it probably exaggerates differences between layers. The slab's free faces can set its gap. The melt's height is fixed by an assumed volume for each oxide, which the added thickness mostly repeats.", "note": "This is one small glass. Its step scatters from glass to glass by 0.6 to 1.2 V, depending on the layer, so only the mean of many is a prediction. A state's shares are as the DFT code divides it among the atoms, and another division would give other shares.", "zero_of_the_shifts": "The blank only adds HfO₂ to HfO₂, which should shift nothing, yet its vacuum step lies 0.26 ± 0.05 V from that of the stack with no layer, for an unknown cause. So the zero of these shifts is unsure by about that much, and those from the blank were mostly more negative than the measured ones.", "threshold_shift_of_all_cells_V": {"mean": 0.016, "standard_error": 0.08, "cells": 127, "mean_from_the_stack_with_no_layer": 0.277}, "r2SCAN": {"vacuum_step_hafnia_less_silica_eV": -0.087, "slab_gap_eV": 4.02, "highest_filled_state_shares": {"O": 0.96, "Si": 0.0, "Hf": 0.04, "Be": 0.0, "Mg": 0.0}, "lowest_empty_state_shares": {"O": 0.46, "Si": 0.09, "Hf": 0.45, "Be": 0.01, "Mg": 0.0}, "threshold_shift_V": -1.308, "largest_force_left_eV_per_angstrom": 0.204, "dopants": {"Be": {"effective_coordination_number": 3.22, "oxygen_bond_angstrom": 1.583, "share_of_its_oxygens_on_Si": 0.33, "share_of_its_oxygens_on_Hf": 0.67}, "Mg": {"effective_coordination_number": 4.23, "oxygen_bond_angstrom": 2.051, "share_of_its_oxygens_on_Si": 0.7, "share_of_its_oxygens_on_Hf": 0.6}}, "Si_O_Si_bridges": 41, "oxygens_on_one_Si": 14, "O_O_bonds": 0}, "structure_from_the_learned_potentials": {"cell_angstrom": [10.5, 10.5, 28.0], "elements": "O O Si O Si O O O O O Si Si O O O O O O O Si O O Si O O O O O Si O O O O Si O Si O Si O O Si O O O Si O O O Si O Si Si Si Si Si O O O O O O O O O Si Si Si Si O Si O Si O O O Hf O O O O O O O Hf Hf O O O O O Hf Hf O O O O O O Hf Hf O O Hf O Hf O O Hf Hf O Hf Hf O O Hf O Hf O O Hf O O O O O O Hf O Hf O O Hf O O O Hf O Hf Hf O O Hf Hf O Be O O Be Be O O Be O O O Mg Be Be O Mg", "tags": "1110110010000111110001001100101010111010100110110100000000110000011111112122121211122221112122111121111112211221122212222121222211221112112221121111111111111111", "positions_angstrom": [[0.835, 3.762, 11.882], [10.285, 3.948, 9.478], [1.089, 0.752, 9.246], [2.556, 7.418, 8.857], [0.168, 2.915, 10.69], [9.887, 8.23, 12.584], [2.048, 0.667, 8.03], [3.734, 3.728, 6.096], [1.367, 9.803, 9.999], [0.396, 8.59, 7.812], [4.088, 7.032, 8.507], [5.14, 9.681, 6.978], [4.251, 5.845, 7.419], [2.595, 2.621, 13.756], [7.98, 1.77, 14.078], [1.491, 6.495, 16.52], [0.582, 7.655, 10.486], [9.911, 6.601, 14.482], [7.866, 5.01, 7.707], [4.957, 4.532, 6.781], [5.914, 10.472, 8.179], [8.214, 10.455, 9.523], [1.022, 4.642, 8.67], [4.654, 8.32, 7.717], [9.296, 2.049, 10.803], [6.289, 9.144, 10.414], [7.579, 8.41, 8.008], [7.849, 2.363, 8.447], [9.915, 6.61, 12.871], [9.134, 9.117, 5.936], [8.73, 5.811, 12.051], [1.551, 3.405, 7.758], [7.262, 4.458, 10.031], [1.189, 8.236, 9.16], [7.343, 9.214, 12.857], [3.598, 7.559, 13.895], [4.831, 10.095, 12.569], [7.139, 3.821, 8.527], [3.39, 5.061, 11.865], [9.204, 5.132, 5.564], [1.773, 5.066, 11.535], [6.347, 9.361, 5.902], [3.873, 10.435, 6.304], [1.914, 5.17, 9.897], [6.266, 9.923, 11.903], [7.524, 7.031, 5.821], [7.459, 3.573, 12.405], [1.388, 1.885, 10.338], [2.306, 0.413, 6.446], [2.826, 0.324, 14.845], [7.704, 5.474, 6.159], [7.001, 9.549, 9.002], [0.225, 5.644, 5.952], [2.143, 3.384, 6.216], [7.676, 8.526, 6.383], [5.615, 3.677, 7.998], [6.231, 4.824, 5.752], [2.024, 1.841, 5.713], [4.709, 6.543, 9.916], [10.17, 1.084, 8.567], [0.423, 7.21, 5.496], [0.58, 5.734, 7.546], [1.295, 9.807, 5.781], [1.266, 4.502, 5.387], [0.193, 8.676, 6.221], [4.581, 6.191, 11.495], [7.414, 4.931, 11.574], [8.792, 1.419, 9.356], [6.026, 5.681, 11.991], [6.937, 2.128, 12.869], [6.817, 1.025, 11.703], [1.735, 1.345, 14.221], [9.122, 6.686, 20.778], [9.174, 9.306, 17.452], [7.372, 9.439, 22.552], [5.625, 8.15, 22.172], [4.083, 5.672, 18.856], [2.126, 4.166, 20.588], [4.2, 8.525, 15.083], [3.876, 1.756, 22.61], [9.249, 9.316, 14.941], [9.241, 6.673, 17.232], [5.592, 2.31, 13.812], [9.128, 2.908, 22.176], [0.374, 0.322, 21.077], [5.63, 4.158, 20.591], [0.378, 1.756, 22.605], [6.98, 8.844, 15.525], [3.528, 6.032, 14.366], [7.254, 7.98, 19.176], [9.123, 8.151, 22.17], [9.107, 7.844, 18.879], [3.869, 9.441, 22.546], [7.373, 6.999, 22.598], [5.427, 9.248, 17.484], [5.699, 6.733, 16.999], [3.652, 0.372, 18.877], [0.743, 8.024, 18.699], [7.374, 5.567, 21.072], [1.025, 9.037, 12.119], [0.832, 0.4, 13.119], [7.694, 3.996, 16.699], [5.906, 4.692, 17.71], [0.438, 0.286, 18.955], [2.115, 6.435, 18.428], [3.871, 7.001, 22.598], [3.874, 4.196, 22.544], [2.011, 9.637, 18.374], [5.35, 7.669, 18.705], [0.37, 9.442, 22.542], [3.872, 5.57, 21.072], [9.232, 4.604, 17.904], [7.464, 5.3, 18.896], [7.378, 1.754, 22.613], [3.875, 0.322, 21.084], [0.376, 4.197, 22.539], [6.73, 2.417, 15.728], [5.628, 9.409, 20.593], [2.125, 6.689, 20.774], [5.628, 2.905, 22.178], [2.127, 1.437, 20.79], [5.41, 0.957, 16.078], [5.624, 6.683, 20.781], [0.376, 5.452, 18.968], [2.122, 9.412, 20.588], [9.126, 4.162, 20.588], [2.127, 2.908, 22.174], [5.627, 1.434, 20.796], [10.391, 7.823, 16.019], [7.314, 0.516, 18.999], [9.125, 1.437, 20.792], [7.376, 0.32, 21.085], [5.818, 2.688, 17.916], [8.186, 0.859, 16.414], [1.553, 9.183, 16.391], [2.123, 8.153, 22.167], [10.473, 4.336, 16.231], [5.458, 0.699, 18.082], [0.373, 5.572, 21.066], [7.379, 4.195, 22.546], [9.118, 9.412, 20.591], [9.115, 0.805, 18.218], [3.737, 4.08, 14.648], [0.374, 7.001, 22.594], [5.648, 8.333, 16.152], [0.966, 6.15, 12.432], [9.882, 2.594, 17.779], [7.8, 8.92, 14.233], [1.323, 5.001, 16.104], [0.53, 1.741, 15.301], [4.163, 7.496, 12.355], [8.163, 9.685, 16.187], [5.374, 4.063, 15.751], [2.152, 8.404, 13.728], [3.302, 8.084, 18.566], [4.705, 0.398, 14.296], [0.131, 2.826, 16.375], [2.618, 9.333, 15.223], [2.564, 4.123, 16.135], [9.543, 0.697, 14.479]]}, "structure_after_r2SCAN": {"cell_angstrom": [10.5, 10.5, 28.0], "elements": "O O Si O Si O O O O O Si Si O O O O O O O Si O O Si O O O O O Si O O O O Si O Si O Si O O Si O O O Si O O O Si O Si Si Si Si Si O O O O O O O O O Si Si Si Si O Si O Si O O O Hf O O O O O O O Hf Hf O O O O O Hf Hf O O O O O O Hf Hf O O Hf O Hf O O Hf Hf O Hf Hf O O Hf O Hf O O Hf O O O O O O Hf O Hf O O Hf O O O Hf O Hf Hf O O Hf Hf O Be O O Be Be O O Be O O O Mg Be Be O Mg", "tags": "1110110010000111110001001100101010111010100110110100000000110000011111112122121211122221112122111121111112211221122212222121222211221112112221121111111111111111", "positions_angstrom": [[0.951, 3.624, 11.884], [10.318, 3.93, 9.513], [1.077, 0.651, 9.254], [2.556, 7.418, 8.857], [0.18, 2.851, 10.694], [9.535, 7.659, 12.53], [2.048, 0.667, 8.03], [3.734, 3.728, 6.096], [1.35, 9.704, 9.991], [0.396, 8.59, 7.812], [4.088, 7.032, 8.507], [5.14, 9.681, 6.978], [4.251, 5.845, 7.419], [2.214, 1.781, 13.671], [7.532, 1.432, 14.085], [0.939, 5.676, 16.459], [0.38, 7.522, 10.302], [9.849, 5.908, 14.408], [7.866, 5.01, 7.707], [4.957, 4.532, 6.781], [5.914, 10.472, 8.179], [8.168, 10.472, 9.58], [1.022, 4.642, 8.67], [4.654, 8.32, 7.717], [9.262, 2.057, 10.813], [6.294, 9.028, 10.382], [7.579, 8.41, 8.008], [7.849, 2.363, 8.447], [9.816, 6.084, 12.836], [9.134, 9.117, 5.936], [8.734, 5.178, 12.034], [1.551, 3.405, 7.758], [7.18, 4.317, 10.052], [1.189, 8.236, 9.16], [7.269, 9.234, 12.918], [3.143, 6.873, 13.908], [4.664, 9.73, 12.492], [7.139, 3.821, 8.527], [3.49, 4.782, 11.664], [9.204, 5.132, 5.564], [1.867, 4.906, 11.454], [6.347, 9.361, 5.902], [3.873, 10.435, 6.304], [1.972, 5.143, 9.841], [6.12, 9.765, 11.875], [7.524, 7.031, 5.821], [6.884, 3.367, 12.455], [1.358, 1.788, 10.337], [2.306, 0.413, 6.446], [2.276, -0.4, 14.802], [7.704, 5.474, 6.159], [7.001, 9.549, 9.002], [0.225, 5.644, 5.952], [2.143, 3.384, 6.216], [7.676, 8.526, 6.383], [5.615, 3.677, 7.998], [6.231, 4.824, 5.752], [2.024, 1.841, 5.713], [4.698, 6.55, 9.927], [10.151, 1.015, 8.585], [0.423, 7.21, 5.496], [0.58, 5.734, 7.546], [1.295, 9.807, 5.781], [1.266, 4.502, 5.387], [0.193, 8.676, 6.221], [4.571, 6.039, 11.466], [7.256, 4.658, 11.616], [8.782, 1.414, 9.362], [6.072, 5.719, 11.952], [6.507, 1.884, 12.906], [6.505, 0.882, 11.646], [1.188, 0.615, 14.159], [8.486, 5.725, 20.677], [8.535, 8.44, 17.392], [6.736, 8.477, 22.45], [4.989, 7.188, 22.071], [3.419, 4.697, 18.77], [1.491, 3.205, 20.487], [3.692, 7.722, 15.171], [3.24, 0.795, 22.509], [8.785, 8.546, 14.915], [8.642, 5.843, 17.074], [5.105, 1.909, 13.781], [8.492, 1.946, 22.075], [-0.262, -0.639, 20.976], [4.994, 3.196, 20.49], [-0.258, 0.795, 22.504], [6.467, 8.014, 15.298], [2.981, 5.302, 14.165], [6.645, 7.094, 19.138], [8.487, 7.189, 22.069], [8.472, 6.888, 18.791], [3.234, 8.479, 22.445], [6.738, 6.037, 22.497], [4.96, 8.412, 17.378], [5.139, 5.801, 17.012], [3.088, -0.514, 18.763], [0.109, 7.175, 18.464], [6.738, 4.606, 20.97], [0.7, 8.459, 12.104], [0.364, -0.227, 12.957], [7.02, 3.357, 16.527], [5.236, 3.833, 17.793], [-0.19, -0.592, 18.846], [1.499, 5.54, 18.345], [3.235, 6.039, 22.496], [3.238, 3.234, 22.442], [1.438, 8.787, 18.324], [4.765, 6.847, 18.609], [-0.266, 8.48, 22.441], [3.236, 4.608, 20.97], [8.591, 3.785, 17.702], [6.897, 4.435, 18.842], [6.742, 0.793, 22.512], [3.239, -0.639, 20.983], [-0.26, 3.236, 22.438], [6.179, 1.695, 15.748], [4.992, 8.447, 20.492], [1.489, 5.727, 20.673], [4.992, 1.943, 22.077], [1.491, 0.475, 20.688], [4.758, 0.247, 15.954], [4.988, 5.721, 20.68], [-0.287, 4.608, 18.86], [1.486, 8.451, 20.487], [8.49, 3.2, 20.487], [1.491, 1.947, 22.073], [4.991, 0.472, 20.695], [9.919, 7.112, 16.073], [6.706, -0.43, 18.905], [8.489, 0.475, 20.691], [6.74, -0.642, 20.984], [5.524, 1.787, 17.866], [7.522, -0.011, 16.296], [1.056, 8.436, 16.34], [1.487, 7.191, 22.066], [9.809, 3.542, 16.052], [4.886, -0.132, 17.941], [-0.263, 4.61, 20.965], [6.743, 3.233, 22.445], [8.482, 8.45, 20.49], [8.481, -0.061, 18.114], [3.184, 3.353, 14.612], [-0.261, 6.04, 22.492], [5.125, 7.65, 15.993], [0.904, 6.005, 12.204], [9.174, 1.751, 17.571], [7.39, 8.304, 14.112], [0.633, 4.256, 15.905], [-0.087, 0.987, 15.125], [3.912, 7.107, 12.478], [7.614, 8.841, 16.092], [4.595, 3.186, 15.936], [1.762, 7.8, 13.744], [2.7, 7.191, 18.485], [4.055, 0.106, 14.082], [-0.553, 2.03, 16.194], [2.138, 8.619, 15.198], [1.845, 3.343, 15.923], [8.838, -0.062, 14.193]]}, "run_times": ["melt and quench of 2 cells with the learned potential PET-MAD, 64 runs (160 atoms): 1,995 to 9,053 s each on 4 vCPUs (AMD EPYC, Intel Xeon).", "r²SCAN relaxation, 128 runs (160 atoms): 138 to 1,126 s each on 16 vCPUs (AMD EPYC, Intel Xeon).", "HSE06 single point, 4 runs (160 atoms): 583 to 738 s each on 16 vCPUs (Intel Xeon)."]}